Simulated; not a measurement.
{"formula": "BaFe4O7", "space_group": "P6_3/m", "property": "effective masses", "method": {"name": "r²SCAN+U without spin–orbit coupling or phonons, as the bare bands' conductivity masses, averaged over each edge's carriers at 300 K", "program": "The DFT code and BoltzTraP2 26.3.1", "known_error": "We have no test on magnets or on bands as narrow as its electrons', whose masses depend strongly on the functional and the U, and whose real carriers often hop as small polarons."}, "notes": ["A carrier's mass is the harmonic mean over directions.", "The distance to the next band is the least at one k-point, among the states within 0.1 eV of the edge.", "The moments are held in their order, which a real crystal may have lost at 300 K. Another order, even of nearly the same energy, can halve or double a heavy mass.", "Values are capped at 50 mₑ. A heavier mass is only rough, and the interpolation's noise can make it far too light.", "These masses can depend strongly on the U, and with the same U two codes differed by a quarter in one of our tests. Real carriers in such a crystal may hop as small polarons, which are left out.", "Coordinates of k are in the reciprocal axes of the conventional cell.", "The remaining notes are on the crystal's structure and ground state.", "In our tests on oxides, the gap in r²SCAN with a U missed measured ones by 0.5 eV on average, and was about as often too wide as too narrow.", "r²SCAN+U can choose the wrong magnetic order, or give one to a crystal that really has none."], "values": {"electron_mass_mₑ": 4.8, "electron_masses_by_direction_mₑ": {"in the ab plane": 3.3, "along c": 41}, "electron_density_of_states_mass_mₑ": 8.1, "effective_density_of_conduction_states_at_300_K_per_cm3": 5.8e+20, "conduction_bottom_at": "M", "distance_to_the_next_conduction_band_of_its_spin_eV": 0.03, "hole_mass_mₑ": 2.0, "hole_masses_by_direction_mₑ": {"in the ab plane": 1.3, "along c": "over 50"}, "hole_density_of_states_mass_mₑ": 4.0, "effective_density_of_valence_states_at_300_K_per_cm3": 2e+20, "valence_top_at": "near k = (0.33, 0.33, 0.36)", "distance_to_the_next_valence_band_of_its_spin_eV": 0.66}, "structure": {"cell": {"a": 5.163, "c": 13.837}, "sites": [["Ba", "2c", "1/3", "2/3", 0.25], ["Fe", "4e", 0, 0, 0.1157], ["Fe", "4f", "1/3", "2/3", 0.5084], ["O", "2a", 0, 0, 0.25], ["O", "12i", 0.0093, 0.3556, 0.0818]], "relaxed_in": "r²SCAN+U (U = 2.5 eV on Fe)", "starting_structure": "a measured one from the Crystallography Open Database"}, "ground_state": {"method": "r²SCAN+U", "program": "dft", "energy_above_hull_meV_per_atom": 0, "magnetic_order": "antiferromagnetic"}, "notes_on_the_results": {"notes": ["Holes, whose edge lies at a point near k = (0.33, 0.33, 0.36): 1.34 mₑ in the ab plane and 16000 along c, with a harmonic mean of 2.00. Their density-of-states mass, with all bands and valleys, is 3.98 mₑ. At the edge's own wavevector, the next band of its spin lies 0.90 eV lower. Among the states within 0.1 eV of the edge, that vertical distance falls to about 0.66 eV."]}, "run_times": {"this_property": ["r²SCAN+U single point with band energies, 6 runs (24 atoms, 147 k-points, spin-polarised): from 29 s (bands at 1 k-point) to 6.8 min (bands at 320 k-points) on 16 vCPUs (AMD EPYC), summing to 15 min.", "BoltzTraP2, band interpolation and Boltzmann transport (24 atoms, 14 bands, 266 irreducible k-points): 7 s on 4 vCPUs (AMD EPYC).", "Together these used 4.1 vCPU-hours."]}}